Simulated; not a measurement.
{"subject": "Segregation of W in place of Ru to the Σ3 (112)[1-10] symmetric tilt boundary of RuAl (CsCl type)", "series": ["Guests in place of Ru at the Σ3 (112)[1-10] symmetric tilt boundary of RuAl (CsCl type), in which the guest changes", "W in place of Ru at the grain boundaries of RuAl (CsCl type), in which the boundary changes"], "method": "Plane-wave PAW r²SCAN, at a cutoff of 450 eV, with no spin–orbit coupling, zero-point energy or entropy. The periodic cell has 176 sites and one guest for every 0.87 nm² of the boundary, 9.9 Å from its images. Its size is fixed, and its second boundary, whose atoms are held, is 13.5 Å away. The learned potential PET-MAD proposed forms at the boundary from 30 starts. r²SCAN relaxed 3 of those forms, mostly the likeliest to be lowest. The perfect crystal, in a cell of 128 sites, was searched likewise. Throughout, the perfect crystal included, the guest replaces one Ru atom. It may prefer another sort of site, which isn't compared here. A guest beside a vacancy wasn't tried, and a large one may lie lower there. Relaxations ran to 0.015 eV/Å, looser than the program's default, on 4 k-points with a Gaussian smearing of 0.25 eV. Each energy is a single point on 24 k-points, at a smearing of 0.15 eV, with a search for lower electronic states, extrapolated to no smearing. In those the program solves a few k-points and interpolates to the rest, which isn't its default, and the search's trials take a coarser mesh. The other cells' meshes are about as dense. The other methods are such single points on r²SCAN's lowest structures, scaled to their own volume of RuAl: PBEsol (360 eV, lengths × 0.9975) and RPBE (360 eV, lengths × 1.0131). Neighbours are an element's atoms up to 1.25 times as far as its nearest. A segregation energy is a form's energy less that of the guest's lowest form in the perfect crystal, so a negative one means that the boundary binds it. Whether the guest would dissolve or precipitate isn't tested.", "known_errors": "In our tests on 6 cases in conducting compounds, twice the area moved the lowest segregation energy by 0.03 eV on average (3% of the mean size, and at most 0.05 eV), and the change in the work of separation by 0.02 eV on average (2% of the mean size, and at most 0.03 eV). Harder searches on other potentials found a form over 0.05 eV lower, in the bulk or at the boundary, in 1 of 20 random cases, and on the faces in 1 of 20. The wider cells were of NiAl, RuAl and TiN, the searches were in those, ZrN and TaN, and neither had a silicide or an antisite.", "lab_check": "Too few measurements could be compared to pass or fail our segregation energies in conducting compounds. Against the only one, a loosely measured free energy in NiAl, r²SCAN bound the guest too strongly, by 438% of the measured size.", "clean_boundary": {"method": "r²SCAN", "crystal": "CsCl type", "sigma": 3, "disorientation_deg": 60.0, "energy_J_m2": 0.633, "excess_volume_A": 0.14, "work_of_separation_J_m2": 4.86, "roomiest_hole_radius_A": 1.87, "roomiest_hole_radius_in_the_bulk_A": 1.67, "repeat_in_coincidence_cells": 1, "found_by": "A search of 1,492 trials on interatomic potentials, ranked by the learned PET-MAD, varied the grains' slide, the boundary's number of atoms and its repeat, at the crystal's composition. r²SCAN relaxed the lowest candidates, and this is the lowest of those that ended soundly, or the simplest that ties with it."}, "doubts": ["Some of these results are doubtful; see the notes after them."], "in_the_perfect_crystal": [{"form": "in place of Ru", "r²SCAN": {"site_without_the_guest": {"neighbours": "8 Al at a mean 2.58 Å and 6 Ru at a mean 2.98 Å", "Voronoi_volume_A3": 13.3}, "guest_to_neighbours_A": {"Ru": [2.63, 2.66, 2.75, 2.95, 3.02, 3.03], "Al": [2.67, 2.7, 2.73, 2.73, 2.76, 2.76, 2.79, 2.81]}, "guest_Voronoi_volume_A3": 14.3, "largest_move_of_the_host_A": 0.26, "guest_Bader_charge_e": -0.28}}], "at_the_boundary": [{"form": "in place of Ru, 1.3 Å from the plane", "such_places_per_nm2": 9.18, "r²SCAN": {"site_without_the_guest": {"neighbours": "6 Ru at a mean 2.89 Å and 7 Al at a mean 2.62 Å", "Voronoi_volume_A3": 13.6}, "guest_to_neighbours_A": {"Ru": [2.39, 2.67, 2.68, 2.9], "Al": [2.62, 2.76, 2.77, 2.79, 2.8, 2.8, 2.89]}, "guest_Voronoi_volume_A3": 14.4, "largest_move_of_the_host_A": 0.28, "guest_Bader_charge_e": -0.24, "segregation_energy_eV": -0.7}}, {"form": "in place of Ru, 2.5 Å from the plane (the tightest site)", "such_places_per_nm2": 9.18, "r²SCAN": {"site_without_the_guest": {"neighbours": "8 Al at a mean 2.58 Å and 6 Ru at a mean 3.01 Å", "Voronoi_volume_A3": 13.3}, "guest_to_neighbours_A": {"Ru": [2.54, 2.54, 2.88, 3.05], "Al": [2.63, 2.65, 2.72, 2.72, 2.75, 2.75, 2.79, 2.86]}, "guest_Voronoi_volume_A3": 14.2, "largest_move_of_the_host_A": 0.28, "guest_Bader_charge_e": -0.48, "segregation_energy_eV": -0.05}}, {"form": "in place of Ru, on the plane (the roomiest site)", "such_places_per_nm2": 4.59, "r²SCAN": {"site_without_the_guest": {"neighbours": "8 Al at a mean 2.64 Å and 6 Ru at a mean 2.98 Å", "Voronoi_volume_A3": 14.0}, "guest_to_neighbours_A": {"Ru": [2.58, 2.59, 2.91, 3.0, 3.0, 3.16], "Al": [2.65, 2.66, 2.75, 2.8, 2.8, 2.82, 2.86, 2.86]}, "guest_Voronoi_volume_A3": 14.6, "largest_move_of_the_host_A": 0.24, "guest_Bader_charge_e": -0.46, "segregation_energy_eV": 0.14}}], "lowest_form": {"segregation_energy_eV": {"r²SCAN": -0.7, "PBEsol": -0.72, "RPBE": -0.66}, "agreement": "The methods agree on the sign. In r²SCAN, PBEsol and RPBE the boundary binds the guest. They span 0.06 eV, or 8% of the largest."}, "cohesion": {"method": "The cell is parted at the weakest cut that was found for the clean boundary (others may be as weak) by 13 Å of vacuum, with a dipole correction, and relaxed. The change in the work of separation is the guest's energy on the faces less that in its lowest form at the boundary (Rice and Wang's measure), so a positive one strengthens it and a negative one embrittles it. This is ideal brittle parting, with no plasticity, and it matters only as far as the guest gathers there. r²SCAN relaxed 3 of the potential's forms on the faces.", "lab_check": "Too few measurements could be compared to pass or fail our changes to cohesion in conducting compounds. r²SCAN had the right sign for 0 of 2 guests that mechanical tests find to strengthen NiAl's boundaries, or for 2 of 2 with the guest left where the cut finds it. No other compound was checked.", "doubts": ["Some of these results are doubtful; see the notes after them."], "with_the_guest_in_its_lowest_form_on_or_just_under_either_face": {"form": "0.9 Å beyond the outermost plane of a face that ends in Al and Ru, with one Ru site left empty on the other face", "r²SCAN": {"site_without_the_guest": {"neighbours": "5 Al at a mean 2.57 Å and 3 Ru at a mean 2.85 Å"}, "guest_to_neighbours_A": {"Ru": [2.33, 2.34, 2.34], "Al": [2.71, 3.05, 3.05]}, "largest_move_of_the_host_A": 0.33, "guest_Bader_charge_e": 0.22, "change_in_work_function_eV": -0.23, "segregation_energy_eV": -1.26}, "change_in_work_of_separation_eV_per_guest": {"r²SCAN": -0.57, "PBEsol": -0.8, "RPBE": -0.6}, "at_this_coverage": {"r²SCAN": {"J_m2": -0.1, "percent_of_the_clean_work": -2.2}}, "agreement": "The methods agree on the sign. In r²SCAN, PBEsol and RPBE it lowers the work of separation of the boundary. They span 0.23 eV, or 29% of the largest."}, "with_the_guest_left_where_that_cut_finds_it": "the same form", "notes_on_the_results": {"doubts": ["In r²SCAN, on the faces, the cell without the guest is magnetic, which may be an artefact."]}}, "structure": {"about": "The lowest form at the boundary, relaxed in r²SCAN, in Å, from the guest outwards. The boundary is normal to z.", "cell": [[8.437, 5.167, 0.0], [-8.437, 5.167, 0.0], [0.0, 0.0, 27.069]], "atoms": "W 0.00 0.00 0.00; Ru 0.00 -0.36 2.36; Al 0.00 2.60 -0.25; Ru -2.07 1.34 1.03; Ru 2.08 1.34 1.03; Al -2.22 0.71 -1.48; Al 2.23 0.70 -1.48; Al 0.00 -2.78 -0.23; Al -2.20 -1.27 1.16; Al 2.21 -1.27 1.16; Al 0.00 -1.12 -2.67; Ru 0.00 1.45 -2.51; Ru -2.06 -1.86 -1.31; Ru 2.07 -1.86 -1.32; Al 0.00 2.23 2.47; Al 0.00 -2.94 2.48; Ru -2.13 3.27 -1.36; Ru 2.14 3.27 -1.36; Al -2.12 0.58 3.60; Al 2.13 0.59 3.60; Ru -4.23 -0.18 -0.16; Ru 4.24 -0.18 -0.16; Ru -2.10 -0.22 -3.83; Ru 2.11 -0.22 -3.83; Ru -2.11 -3.80 1.11; Ru 2.12 -3.80 1.11; Ru 0.00 -3.67 -2.63; Ru -2.10 -2.00 3.58; Ru 2.11 -2.00 3.58; Al 0.00 4.07 -2.63; Ru -4.23 -0.28 2.38; Al -4.23 2.38 -0.27; Ru 4.24 -0.28 2.38; Al 4.24 2.38 -0.27; Al -2.09 2.37 -3.81; Al 2.10 2.37 -3.81; Ru 0.00 1.39 4.83; Al 0.01 -1.21 4.89; Ru 0.00 5.04 -0.15; Al -4.20 -1.08 -2.64; Al 0.00 0.62 -5.05; Al 4.21 -1.08 -2.64; Al -2.08 -2.79 -3.82; Al 2.09 -2.79 -3.82; Ru -2.10 3.17 3.55; Ru 2.11 3.17 3.55; Ru -4.25 1.52 -2.66; Ru 4.26 1.52 -2.66; Al -4.21 2.27 2.48; Al 4.22 2.27 2.48; Ru 0.00 4.85 2.38; Ru 0.00 -1.96 -5.08; Ru 0.00 3.20 -5.06; Ru 0.00 -3.77 4.86; Al 0.01 3.97 4.86; Ru -2.10 -0.30 6.04; Ru 2.11 -0.30 6.04; Al -6.33 0.69 -1.42; Al -6.32 -1.21 1.10; Al 6.33 0.69 -1.42; Al 6.32 -1.21 1.10; Al -4.22 -1.19 4.85; Al 4.23 -1.19 4.85; Ru -4.22 1.40 4.85; Ru 4.22 1.40 4.85; Al -4.21 0.61 -5.07; Al 4.22 0.61 -5.07; Al -2.11 -1.08 -6.26; Al 2.12 -1.08 -6.26; Ru -2.10 1.50 -6.26; Ru 2.11 1.50 -6.26; Al -2.10 2.29 6.02; Al 2.11 2.29 6.02; Al 0.00 -4.55 -5.06; Ru -4.21 -1.97 -5.06; Ru 4.22 -1.97 -5.06; Al -2.11 -2.88 6.04; Al 2.11 -2.88 6.04; Al 0.00 0.54 7.28; Al -6.33 0.58 3.62; Al 6.34 0.58 3.62; Ru -6.33 -0.22 -3.83; Ru 6.33 -0.22 -3.83; Ru 0.00 -0.25 -7.49; Ru -2.11 -3.67 -6.26; Ru 2.11 -3.67 -6.26; Ru 0.00 -2.04 7.29; Al 0.00 2.32 -7.50; Ru 0.00 3.12 7.28; Al 0.00 -2.85 -7.51; Al -4.21 0.54 7.28; Al 4.22 0.54 7.28; Ru -4.22 -0.26 -7.50; Ru 4.22 -0.26 -7.50; Al 0.00 -4.63 7.29; Ru -4.22 -2.04 7.28; Ru 4.22 -2.04 7.28; Ru -6.32 -0.30 6.04; Ru 6.33 -0.30 6.04; Al -2.11 -1.14 8.47; Al 2.11 -1.14 8.47; Ru -2.11 1.44 8.48; Ru 2.11 1.44 8.48; Al -4.21 2.32 -7.51; Al 4.22 2.32 -7.51; Al -2.11 0.62 -8.68; Al 2.11 0.62 -8.68; Ru 0.00 4.91 -7.49; Al -6.32 -1.09 -6.26; Al 6.33 -1.09 -6.26; Ru 2.11 -1.97 -8.69; Ru -2.11 -1.97 -8.69; Ru -2.11 3.20 -8.69; Ru 2.11 3.20 -8.69; Ru -2.11 -3.73 8.48; Ru 2.11 -3.73 8.48; Ru 0.00 -0.30 9.71; Al 0.00 -1.16 -9.91; Al 0.00 2.28 9.73; Ru 0.00 1.42 -9.97; Al 0.00 -2.89 9.73; Ru -4.22 -0.30 9.71; Ru 4.22 -0.30 9.72; Al -6.33 -1.14 8.48; Al 6.33 -1.14 8.48; Ru 0.00 -3.75 -9.97; Al 0.00 4.01 -9.91; Al -6.33 0.62 -8.68; Al 6.33 0.62 -8.68; Al -4.22 -1.16 -9.91; Al 4.22 -1.16 -9.91; Al -4.22 2.28 9.72; Al 4.22 2.28 9.72; Ru 0.00 4.87 9.72; Ru -4.22 1.42 -9.97; Ru 4.22 1.42 -9.97; Al -2.11 0.59 10.90; Al 2.11 0.59 10.90; Ru -2.11 -2.00 10.91; Ru 2.11 -2.00 10.91; Ru -2.11 -0.30 -11.17; Ru 2.11 -0.30 -11.17; Al -2.11 2.30 -11.06; Al 2.11 2.30 -11.06; Ru -2.11 3.16 10.91; Ru 2.11 3.17 10.91; Al -2.11 -2.87 -11.06; Al 2.11 -2.87 -11.06; Al 0.00 -1.18 12.13; Ru 0.00 1.40 12.19; Al 0.00 0.68 -12.42; Ru 0.00 -1.92 -12.42; Al -6.33 0.59 10.90; Al 6.33 0.59 10.90; Ru 0.00 -3.77 12.19; Al 0.00 3.98 12.13; Ru -6.32 -0.30 -11.17; Ru 0.00 3.24 -12.42; Ru 6.33 -0.30 -11.17; Al -4.22 -1.18 12.13; Al 4.22 -1.18 12.13; Ru -4.22 1.40 12.19; Ru 4.22 1.40 12.19; Al -4.21 0.68 -12.42; Al 4.22 0.68 -12.42; Al 0.00 -4.49 -12.42; Ru -4.21 -1.92 -12.42; Ru 4.22 -1.92 -12.42; Ru -2.11 -0.30 13.39; Ru 2.11 -0.30 13.39; Al -2.11 2.30 13.28; Al 2.11 2.30 13.28; Al -2.11 -2.87 13.28; Al 2.11 -2.87 13.28; Ru -6.32 -0.30 13.39; Ru 6.33 -0.30 13.39"}, "notes_on_the_results": {"doubts": ["In r²SCAN, at the boundary, the cell without the guest is magnetic, which may be an artefact."]}, "run_times": ["relaxations with the learned potential PET-MAD, which propose the guest's sites, 3 runs (128 to 176 atoms): 67 to 280 s each on 16 vCPUs (AMD EPYC).", "r²SCAN relaxation, 7 runs (128 to 176 atoms): 93 to 413 s each on 8 vCPUs (AMD EPYC).", "r²SCAN single point, with a search for lower electronic states, in the DFT code (128 atoms): 162 s on 16 vCPUs (AMD EPYC).", "r²SCAN single point, with a search for lower electronic states, in the DFT code, 6 runs (128 to 176 atoms): 36 to 101 s each on one H200.", "PBEsol stresses of the perfect crystal, for its lattice, in the DFT code (2 atoms): 5 s on 16 vCPUs (AMD EPYC).", "PBEsol single point, with a search for lower electronic states, in the DFT code (128 atoms): 22 s on one H100.", "PBEsol single point, with a search for lower electronic states, in the DFT code, 5 runs (128 to 176 atoms): 17 to 36 s each on one H200.", "RPBE stresses of the perfect crystal, for its lattice, in the DFT code (2 atoms): 5 s on 16 vCPUs (AMD EPYC).", "RPBE single point, with a search for lower electronic states, in the DFT code, 3 runs (128 to 176 atoms): 24 to 53 s each on one H200.", "RPBE single point, with a search for lower electronic states, in the DFT code, 3 runs (128 to 176 atoms): 21 to 40 s each on one H100.", "r²SCAN single point, with a search for lower electronic states, in the DFT code (176 atoms): 82 s on one H100.", "r²SCAN relaxation, 5 runs (176 atoms): 25 to 46 s each on one H200.", "r²SCAN relaxation (176 atoms): 34 s on one H100."]}